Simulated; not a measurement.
{"formula": "ZrTiCu2Ge4", "space_group": "P4mm", "property": "relaxed structure and formation energy", "method": {"name": "r²SCAN", "program": "dft", "known_error": "On alloys and other crystals with few anions or none in our tests, it missed measured formation enthalpies by 0.05 eV per atom and volumes by 1.5% on average. Its competing phases and elements may have used any of our builds. Put on one zero, their energies agreed within 0.13 meV per atom in nine of ten, but about one magnetic run in fifty ended in another state."}, "notes": ["A learned potential took the relaxation's first steps, and DFT finished it. No distortion of lower symmetry was looked for, except any that an order of spins or orbitals brings, so the crystal may be unstable against one.", "The hull is built from a list of measured and predicted phases of these elements, in the same method. Most of those were relaxed by a learned potential and then loosely by DFT, which in a few left the potential's cell as it was.", "In our tests the cohesive energies of 22 transition metals missed by 0.4 eV per atom on average, and a compound carries its elements' errors in proportion.", "The states at the Fermi level are averaged over about 0.1 eV.", "A label such as Ge1 counts that element's sites, in the structure's order.", "Our list of phases has no other structure of this formula, so none was compared."], "structure": {"cell": {"a": 3.734, "c": 8.998}, "sites": [["Zr", "1a", 0, 0, 0], ["Ti", "1b", 0.5, 0.5, 0.4717], ["Cu", "2c", 0.5, 0, 0.7254], ["Ge", "1a", 0, 0, 0.5476], ["Ge", "1b", 0.5, 0.5, 0.9034], ["Ge", "2c", 0.5, 0, 0.245]], "relaxed_in": "r²SCAN", "before_relaxation": {"source": "a calculated one from the Open Quantum Materials Database", "space_group": "P4mm", "cell": {"a": 3.759, "c": 9.011}, "sites": [["Zr", "1a", 0, 0, 0], ["Ti", "1b", 0.5, 0.5, 0.4709], ["Cu", "2c", 0.5, 0, 0.7255], ["Ge", "1a", 0, 0, 0.5438], ["Ge", "1b", 0.5, 0.5, 0.9077], ["Ge", "2c", 0.5, 0, 0.2444]]}}, "values": {"formation_energy_eV_per_atom": -0.42, "energy_above_hull_meV_per_atom": 15, "cohesive_energy_eV_per_atom": 4.63, "band_gap_eV": 0.0, "states_at_fermi_level_per_eV_per_atom": 0.44, "unenhanced_sommerfeld_coefficient_mJ_per_K2_per_mol_of_atoms": 1.04, "density_g_per_cm3": 7.37, "volume_Å3_per_atom": 15.69, "magnetic_order": "none", "dimensions_of_bonding": 3, "is_polar": true, "nearest_neighbours_Å": {"Cu–Ge": 2.46, "Ge–Ge": 2.64, "Ti–Ge": 2.73, "Zr–Ge": 2.78}, "neighbours": {"Zr": "8 Ge (4 at 2.78 and 4 at 2.89 Å) and 4 Cu at 3.10 Å [distorted cuboctahedron]", "Ti": "8 Ge (4 at 2.73 and 4 at 2.77 Å) and 4 Cu at 2.95 Å [distorted cuboctahedron]", "Cu": "4 Ge at 2.46 Å, 4 Cu at 2.64 Å, 2 Ti at 2.95 Å and 2 Zr at 3.10 Å [cuboctahedron]", "Ge1": "4 Cu at 2.46 Å and 4 Ti at 2.73 Å", "Ge2": "4 Cu at 2.46 Å and 4 Zr at 2.78 Å", "Ge3": "4 Ge at 2.64 Å, 2 Ti at 2.77 Å and 2 Zr at 2.89 Å"}, "shortest_distances_of_other_pairs_Å": {"Zr–Zr": 3.73, "Ti–Ti": 3.73}, "lowest_mixture_of_other_formulas": [{"formula": "ZrCuGe2", "space_group": "P4/nmm", "share_of_atoms": 0.5, "formation_energy_eV_per_atom": -0.508, "structure_is_from": "the Materials Project"}, {"formula": "TiCuGe", "space_group": "I4/mmm", "share_of_atoms": 0.375, "formation_energy_eV_per_atom": -0.483, "structure_is_by_analogy": true}, {"formula": "Ge", "share_of_atoms": 0.125}], "energy_above_that_mixture_meV_per_atom": 15}, "notes_on_the_results": {"notes": ["The formation energy is relative to ω-Zr (lower in r²SCAN than its usual form), ω-Ti (lower in r²SCAN than its usual form), fcc Cu and diamond Ge.", "No lower state came from starting with parallel or opposed spins."]}, "run_times": {"relaxation_and_ground_state": ["The learned potential PET-MAD, first guess at the structure, which DFT may not use (8 atoms): 11 s on 4 vCPUs (Intel Xeon).", "r²SCAN single point, 9 runs: from 11 s (8 atoms, 256 k-points, light settings) to 40 s (16 atoms, 128 k-points, spin-polarised, light settings) on 4 vCPUs (AMD EPYC), summing to 3.5 min.", "r²SCAN single point (16 atoms, 128 k-points, spin-polarised, light settings): 16 s on 16 vCPUs (AMD EPYC).", "r²SCAN relaxation (8 atoms, 294 k-points, 5 steps): 25 s on 4 vCPUs (AMD EPYC).", "r²SCAN single point with band energies (8 atoms, 384 k-points, bands at 178 k-points): 35 s on 4 vCPUs (AMD EPYC).", "Together these used 23 vCPU-minutes."]}}